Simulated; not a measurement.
{"formula": "Rb2TeSe2", "space_group": "Imm2", "property": "refractive index and optical absorption", "method": {"name": "r²SCAN+rVV10 by independent particles, moved to HSE06's gap, without excitons, local fields, phonons or spin–orbit coupling", "program": "dft", "known_error": "In our tests on 54 crystals with direct gaps over 1.2 eV, it missed the refractive index measured below the gap by 3% on average, while Abbe numbers were about a quarter too high, and absorption near the edge was often only half the measured."}, "notes": ["If p, d or f levels of Te form a band edge, spin–orbit coupling mixes them, which can brighten a weak or forbidden transition, though not one that parity forbids, and can shrink the spread between polarisations.", "The onsets share the error of HSE06's gap. In our tests on 150 semiconductors to which it gave 1 to 4 eV, HSE06 missed the measured gap by 0.3 eV on average, and was up to about 1 eV too narrow in ionic ones.", "Coordinates of k are in the reciprocal axes of the conventional cell.", "The remaining notes are on the crystal's structure and ground state.", "Without spin–orbit coupling, a narrow gap in r²SCAN+rVV10 of a compound of Sb, Te, Hg or Tl can be too wide as well as too narrow."], "caution": "Some of these results are doubtful; see the notes after them.", "structure": {"cell": {"a": 7.982, "b": 10.022, "c": 4.144}, "sites": [["Rb", "4d", 0, 0.3003, 0], ["Te", "2a", 0, 0, 0.4885], ["Se", "4c", 0.2472, 0, 0.0058]], "relaxed_in": "r²SCAN+rVV10", "starting_structure": "a guess, made by putting other elements into another crystal's structure, and relaxing or resizing it with learned potentials"}, "values": {"refractive_index_at_long_wavelengths": 2.74, "electronic_permittivity": 7.51, "refractive_index_at_589_nm": 3.41, "refractive_index_at_589_nm_by_polarisation": {"along a": 3.78, "along b": 2.02, "along c": 4.07}, "birefringence_at_long_wavelengths": 1.239, "birefringence_at_589_nm": 2.046, "abbe_number": null, "onset_of_direct_absorption_at_1_per_μm_eV": 2.19, "onset_above_band_gap_eV": 1.02, "onset_of_direct_absorption_at_10_per_μm_eV": 2.59, "direct_absorption_at_589_nm_per_μm": 0.05, "efficiency_of_an_ideal_solar_cell_0.5_μm_thick_by_direct_absorption_percent": 9.4}, "ground_state": {"method": "r²SCAN+rVV10", "program": "dft", "energy_above_hull_meV_per_atom": 20, "magnetic_order": "none"}, "notes_on_the_results": {"notes": ["Every transition is moved up by 0.48 eV, which makes the least direct gap 1.22 eV, as in HSE06. The band gap in HSE06 is 1.17 eV, and without phonons nothing is absorbed between the two.", "The transition across r²SCAN+rVV10's least direct gap, at a point near k = (0.55, 0, 0), is forbidden or nearly so: its Kane energy 2|p|²/m is under 0.01 eV. The first transition at that point whose mean Kane energy is 1 eV or more lies 1.03 eV higher.", "Direct absorption that is under 1 per μm, but can still matter in a thick piece, begins at the least direct gap of 1.22 eV.", "Some polarisation reaches 1 per μm at 2.17 eV, and at 3.19 eV all of them do, a spread of 1.01 eV. By axis, it is first reached at 2.17 eV along a, 3.19 eV along b and 2.39 eV along c.", "Up to 8 eV, the mean ε₂, smoothed by 0.1 eV, has peaks of 18 at 3.0 eV, 12 at 3.9 eV and 4.7 at 7.0 eV.", "Light of 589 nm lies above the direct gap, so the index there is the real part of a complex one, which we haven't tested and which can change fast with the wavelength. The mean index rises by 0.7522 from 656 to 486 nm, for an Abbe number of 3.2, which doesn't count, since the crystal absorbs at or near those wavelengths.", "Sunlight (AM1.5G) offers 41.4 mA/cm² above the band gap of 1.17 eV, of which a film 500 nm thick on a mirror, with no reflection at its front, absorbs 12.1 by direct transitions. With only the radiative loss of a perfect absorber with that gap, a film's efficiency would be 9.4%.", "The remaining notes are on the crystal's structure and ground state.", "The crystal lies 20 meV per atom above another structure of this formula, one from our own calculations in space group Cmc2_1."]}, "run_times": {"this_property": ["HSE06 single point with band energies (5 atoms, 128 k-points, bands at 3 k-points): 22 s on 16 vCPUs (Intel Xeon).", "r²SCAN+rVV10 single point with independent-particle optics (5 atoms, 288 k-points, 144-point k-mesh for the optics, 63 bands, k·p interpolation between the k-points): 68 s on 4 vCPUs (Intel Xeon).", "r²SCAN+rVV10 single point with independent-particle optics (5 atoms, 288 k-points, 1 k-point for the optics, 9 empty bands): 45 s on 4 vCPUs (Intel Xeon).", "Together these used 13 vCPU-minutes."]}}